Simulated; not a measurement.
{"formula": "DyMgIn", "space_group": "P-62m", "property": "orbital make-up of the electronic states", "method": {"name": "r²SCAN, with Löwdin's projections of the states", "program": "our DFT code", "known_error": "In our tests on 61 crystals, our DFT code and VASP agreed within 0.05 eV on a centre and 1 point on a share nine times in ten, but another choice of orbitals often changes a share by 10 to 60% of itself, and typically moves a centre by 0.1 eV, or by 0.3 for an early metal's d and 0.7 for a metal's p."}, "notes": ["Our DFT code projects the states on free atoms' orbitals, made orthogonal by Löwdin's method, and our own script averages over energy, so counts and shares are approximate.", "A shell's centre is the mean energy of the middle 80% of its filled states, over all its element's atoms, and its marks are the means around their 10% and 90% points. Its count includes its share of the bonds, so a formally empty shell has one too.", "Energies are from the Fermi level, and states are counted down to −17 eV. A shell may have gaps between its marks, so its centre is a mean and needn't be a level. Weight in a distant band can pull a mark far out, and the centre too.", "Densities of states are of both spins, and are converged to about 5%, except beside narrow peaks and in dips. Those at the Fermi level are averaged over about 0.1 eV, so beside a steep edge they take in its tail.", "The rest of the states lies in shells that aren't named, such as most elements' outer s, or in no orbital, as between the atoms. Most metals' empty p shells aren't projected on, so their neighbours' counts and shares take in part of that weight.", "The d shell of Dy is wide enough to take in part of the neighbours' states, so its weight in the filled states and at the Fermi level can be too high.", "These states are calculated without spin–orbit coupling, which would split In 5p.", "The remaining notes are on the crystal's structure and ground state.", "Dy is calculated as trivalent, with its 4f electrons held in the core, so their moment and levels are left out. Its PAW file is pslibrary's, regenerated with an added f projector that was set by agreement with VASP."], "caution": "The crystal's structure or ground state is in some doubt; see the notes after the results.", "values": {"filled_shells": {"Dy 5d": {"electrons_per_atom": 2.1, "centre_eV": -1.86, "lower_mark_eV": -5.3, "upper_mark_eV": -0.6}, "In 5s": {"electrons_per_atom": 1.3, "centre_eV": -6.03, "lower_mark_eV": -7.3, "upper_mark_eV": -3.2}, "In 5p": {"electrons_per_atom": 3.1, "centre_eV": -2.01, "lower_mark_eV": -4.2, "upper_mark_eV": -0.7}}, "states_at_the_fermi_level_per_eV_per_atom": 0.13, "mean_states_per_eV_per_atom_in_ranges_from_the_fermi_level": {"−1.5 to 0 eV": 0.6, "−0.3 to 0 eV": 0.097, "0 to 0.3 eV": 0.28, "0 to 1.5 eV": 0.68}, "shares_at_the_fermi_level_percent": {"Dy 5d": 65, "In 5p": 22, "the rest": 12}, "states_at_the_fermi_level_per_eV_per_atom_of_its_element": {"Dy 5d": 0.26, "In 5s": 0.001, "In 5p": 0.087}}, "structure": {"cell": {"a": 7.496, "c": 4.658}, "sites": [["Dy", "3f", 0.4348, 0, 0], ["Mg", "3g", 0.7587, 0, 0.5], ["In", "1a", 0, 0, 0], ["In", "2d", "1/3", "2/3", 0.5]], "relaxed_in": "r²SCAN", "starting_structure": "a calculated one from the Materials Project"}, "ground_state": {"method": "r²SCAN", "program": "our DFT code", "energy_above_hull_meV_per_atom": 0, "magnetic_order_without_4f_moments": "none"}, "notes_on_the_results": {"notes": ["Within 1.5 eV of the Fermi level the density of states, per eV and atom and averaged over about 0.1 eV, is highest (0.97) at −1.30 eV. It stays above half of that from −1.88 to −0.48 eV, which reaches beyond those 1.5 eV. Within 1.5 eV of the Fermi level it is lowest (0.093) at −0.15 eV.", "The remaining notes are on the crystal's structure and ground state.", "Learned potentials relaxed some other structures of this formula and put them higher, and DFT didn't calculate them, so one may still be lower."]}, "run_times": {"this_property": ["Our DFT code, r²SCAN single point with density of states (9 atoms, 288 k-points, 1,400-point k-mesh for the density of states): 29 s on 16 vCPUs (AMD EPYC)."]}}